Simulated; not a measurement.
{"material": "amorphous Ge₂₇S₇₃", "nominal_atomic_percent": {"Ge": 27.0, "S": 73.0}, "how_its_cells_were_made": "A learned potential (a NEP) cooled 6 melts of about 100 atoms (starting temperature 1200 K) at 0.7 K/ps, under 0.3 GPa, and another, PET-MAD, annealed them. VASP, in r²SCAN+rVV10 without spin, then relaxed each glass's atoms and volume at 0 K. The melts were cooled under a load, which was chosen to bring six trial glasses near their measured densities. So fast a quench leaves more disorder than a real glass has, and the composition may really crystallise or unmix.", "cell": "Number 6 of 6. One cell's values scatter about the glass's.", "atoms_in_the_cell": {"Ge": 27, "S": 73}, "structure": {"method": "A learned potential's quench, last relaxed in r²SCAN+rVV10 by our DFT code.", "cubic_cell_side_angstrom": 14.274, "positions_angstrom": {"Ge": [[10.95, 7.49, 7.56], [11.94, 10.22, 8.11], [4.73, 1.3, 10.36], [3.38, 10.54, 13.24], [2.63, 12.96, 6.47], [8.65, 7.15, 10.11], [12.7, 12.98, 8.89], [4.75, 11.75, 10.12], [9.6, 13.84, 2.02], [0.25, 10.25, 13.88], [7.46, 1.09, 11.25], [11.08, 10.87, 0.53], [10.64, 0.36, 10.94], [14.01, 1.05, 11.05], [10.53, 8.58, 3.26], [7.86, 7.58, 3.9], [7.1, 1.88, 2.32], [1.61, 2.95, 13.54], [1.68, 1.96, 5.17], [3.17, 4.55, 10.88], [9.46, 8.27, 13.15], [8.31, 13.76, 4.53], [5.62, 6.31, 8.79], [3.81, 2.19, 2.16], [6.27, 12.09, 7.08], [13.91, 4.48, 11.25], [5.79, 6.13, 5.45]], "S": [[12.53, 7.29, 12.3], [3.86, 11.84, 0.8], [0.09, 4.75, 5.84], [2.85, 13.5, 0.41], [9.39, 2.18, 11.21], [6.93, 8.09, 9.08], [9.74, 8.86, 11.01], [4.38, 6.89, 7.03], [3.61, 10.49, 8.62], [7.81, 12.64, 2.62], [0.76, 13.19, 1.1], [6.78, 11.66, 9.22], [3.21, 2.74, 9.54], [4.67, 4.26, 2.36], [3.38, 4.18, 13.07], [7.82, 13.48, 12.37], [12.94, 8.24, 8.27], [2.06, 4.09, 5.82], [13.95, 4.01, 13.42], [9.38, 6.86, 2.39], [5.52, 3.89, 5.62], [3.62, 13.61, 10.64], [1.72, 2.34, 1.4], [10.47, 14.11, 4.06], [13.76, 4.09, 4.01], [9.96, 9.49, 7.41], [12.21, 7.78, 4.54], [8.19, 5.72, 11.78], [11.93, 11.26, 10.07], [9.4, 12.77, 11.24], [11.23, 6.36, 5.65], [1.51, 11.25, 12.31], [5.73, 2.08, 12.21], [3.12, 10.42, 4.38], [8.77, 9.6, 4.15], [1.54, 1.07, 12.36], [5.96, 10.19, 5.92], [4.73, 13.67, 6.79], [12.87, 11.91, 6.93], [8.29, 12.95, 6.58], [0.37, 13.64, 9.75], [13.86, 2.05, 4.31], [11.23, 7.06, 13.87], [2.98, 8.56, 0.04], [1.93, 11.42, 7.97], [5.37, 0.84, 1.35], [6.43, 4.24, 8.85], [9.84, 5.92, 8.68], [5.67, 7.3, 3.52], [11.97, 10.01, 2.36], [9.04, 10.14, 0.05], [2.2, 12.25, 4.38], [8.94, 1.53, 1.13], [12.12, 5.76, 10.99], [3.48, 1.2, 4.12], [7.96, 6.45, 5.8], [11.25, 0.37, 8.79], [4.57, 6.29, 10.74], [12.34, 0.45, 12.38], [1.4, 0.52, 6.86], [7.06, 3.69, 6.95], [6.6, 0.92, 9.19], [5.14, 10.81, 4.15], [6.7, 4.06, 1.97], [11.04, 13.1, 0.53], [13.58, 2.83, 9.8], [0.67, 11.26, 1.6], [7.19, 1.41, 4.51], [7.56, 7.08, 13.19], [1.02, 8.13, 13.82], [5.14, 10.41, 11.89], [12.45, 10.53, 13.08], [1.31, 5.7, 10.45]]}}, "density": {"method": "The volume that VASP's r²SCAN+rVV10 gave after the learned potential's quench.", "known_error": "It was about 4% under the measured density in 32 chalcogenide glasses and films.", "g_per_cm3": 2.46}, "thermal_conductivity": {"method": "Calculated by the harmonic theory of Allen and Feldman, in r²SCAN+rVV10 without spin, by our plane-wave PAW DFT code. That relaxed the cell's atoms again at its volume, to 0.003 eV/Å, and found its force constants by perturbation theory, at 300 eV and Γ. They were interpolated to 4×4×4 wavevectors, with the long-ranged forces of the Born charges. A mode's diffusivity sums its couplings to the others by the heat flux, and we gave that sum's delta function a Gaussian's standard deviation of 0.65 meV, which is four spacings of the lower half of the modes. The modes have Bose–Einstein statistics, and the structure is frozen at every temperature. Anharmonicity, the long free paths of sound waves, any electrons' heat and a film's interfaces are left out.", "known_error": "It usually reads low, and it failed its check on changes. For about 35 chalcogenide glasses and films at room temperature, it gave a median of about 0.75 of the measured value, and 0.6 to 1.15 for eight in ten. Most bulk selenides read about 0.7, as did Ge₂Sb₂Te₅, the best-measured film, while one laboratory's films and two Te-rich glasses mostly read high. It followed the changes among bulk Ge–Ga–Se glasses, but among like tellurides it did worse than assuming none. Other temperatures are unchecked, and many such glasses soften or crystallise below 600 K.", "at_300_k_w_per_m_k": 0.165, "along_x_y_and_z_at_300_k_w_per_m_k": [0.181, 0.14, 0.175], "by_temperature_w_per_m_k": {"100 K": 0.129, "150 K": 0.146, "200 K": 0.156, "250 K": 0.162, "300 K": 0.165, "400 K": 0.169, "500 K": 0.171, "600 K": 0.173}}, "dielectric_response": {"method": "Perturbation theory in r²SCAN+rVV10 by our DFT code, on one shifted k-point, with the ions' part from the harmonic modes at Γ. One soft mode can dominate that part in a cell.", "known_error": "These weren't checked against measurements, and defect levels in a quenched cell's gap can inflate them. In 99 chalcogenide cells the electronic constant was a median 6% above that of a method in VASP, and the static one 9%.", "electronic_dielectric_constant": 4.11, "static_dielectric_constant": 5.32, "mean_born_charges_e": {"Ge": 2.39, "S": -0.89}}, "run_times": ["r²SCAN+rVV10 relaxation, perturbation theory with a field and Allen–Feldman sums in our DFT code (100 atoms): 588 s on 16 vCPUs (AMD EPYC)."]}